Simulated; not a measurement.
{"formula": "La2Ti2O7", "space_group": "P2_1", "property": "spin–orbit splittings at the band edges", "method": {"name": "r²SCAN with spin–orbit coupling", "program": "dft", "known_error": "In our tests on 11 semiconductors with no atom heavier than tellurium, r²SCAN's split-off energies were typically 5% under the measured ones (in Carrier and Wei, arXiv:cond-mat/0403409), while its gaps are usually too narrow, and its spin splittings have had only one test against measurement (Sakano et al., arXiv:1205.3005)."}, "notes": ["The bands, and so the gap, were made self-consistent with spin–orbit coupling, with no atom moved.", "Coordinates of k are in the reciprocal axes of the conventional cell.", "The remaining notes are on the crystal's structure and ground state.", "In a wide-gap oxide of Ti, V, Nb, Ta, Mo or W, the gap in r²SCAN is typically 0 to 15% below the measured edge of absorption, by our tests."], "structure": {"cell": {"a": 7.784, "b": 5.563, "c": 13.08, "beta": 98.58}, "sites": [["La", "2a", 0.1475, 0, 0.0819], ["La", "2a", 0.2267, 0.5901, 0.4026], ["La", "2a", 0.2792, 0.0959, 0.6148], ["La", "2a", 0.3504, 0.5433, 0.8892], ["Ti", "2a", 0.0319, 0.5842, 0.6193], ["Ti", "2a", 0.0774, 0.0534, 0.8225], ["Ti", "2a", 0.417, 0.5491, 0.1741], ["Ti", "2a", 0.4725, 0.0855, 0.379], ["O", "2a", 0.0333, 0.3305, 0.5177], ["O", "2a", 0.0297, 0.8954, 0.686], ["O", "2a", 0.0864, 0.7928, 0.9076], ["O", "2a", 0.1033, 0.3856, 0.7265], ["O", "2a", 0.1217, 0.2734, 0.9303], ["O", "2a", 0.1741, 0.6318, 0.1952], ["O", "2a", 0.2233, 0.0504, 0.3925], ["O", "2a", 0.2733, 0.6607, 0.5932], ["O", "2a", 0.3273, 0.0209, 0.8083], ["O", "2a", 0.3835, 0.278, 0.1028], ["O", "2a", 0.4033, 0.7633, 0.0611], ["O", "2a", 0.4381, 0.3998, 0.3154], ["O", "2a", 0.4761, 0.3298, 0.5197], ["O", "2a", 0.4897, 0.8915, 0.2705]], "relaxed_in": "r²SCAN", "starting_structure": "a measured one from the Crystallography Open Database"}, "values": {"r²SCAN_gap_without_the_coupling_eV": 3.31, "r²SCAN_gap_with_the_coupling_eV": 3.31, "valence_top_at": "near k = (0, 0.17, 0)", "conduction_bottom_at": "Γ", "valence_spin_splitting_meV": 2, "conduction_spin_splitting_meV": 0, "conduction_spin_splitting_coefficient_α_eV_Å": "under 0.05"}, "measured": ["Measured: optical gap 4.0 eV."], "ground_state": {"method": "r²SCAN", "program": "dft", "energy_above_hull_meV_per_atom": 0, "magnetic_order": "none"}, "notes_on_the_results": {"notes": ["Without the coupling, neither edge is a threefold level that lies clear of the other bands, so no split-off energy is given.", "Spins at the valence edge: the band's two branches lie 2.2 meV apart. The edge lies 0.188 Å⁻¹ from Γ, where time reversal makes them meet, and 17 meV higher than the band there. That is more than the splitting, so the edge has been moved by something else, and no Rashba coefficient describes it. Close to Γ the band's branches part by 2αk, with α of 0.10 eV Å along [1 0 2] and next to nothing across it, which doesn't count as the edge's.", "Spins at the conduction edge: the band's two branches lie within 1 meV of each other. Near Γ they have no splitting that is linear in k, or one with a coefficient under 0.05 eV Å."]}, "run_times": {"this_property": ["r²SCAN+SOC single point with band energies (44 atoms, 18 k-points, with a search for the band edges): 59 min on 16 vCPUs (AMD EPYC)."]}}